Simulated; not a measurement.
{"formula": "Cd4ZnTe5", "space_group": "R3m", "property": "point defect", "of": {"defect": "interstitial Te"}, "method": {"name": "HSE06 supercell at one k-point, with the atoms held where r²SCAN+rVV10 left them after a search in PBEsol, and corrected for its size", "program": "VASP 6.6.1, with our DFT code for the band gap and the permittivities, and pydefect 0.10.1 for the correction", "known_error": "This sort of defect wasn't checked systematically, but donors' levels deeper than 0.1 eV were 0.3 eV from measured ones on average, and anion vacancies' 0.5 eV."}, "notes": ["Charges from +2 to −2 were calculated, in a supercell of 70 atoms whose images lie 12.0 Å apart. There, at one mean-value k-point, away from Γ, VASP relaxed 16 defect structures with PBEsol, and then, with r²SCAN+rVV10, the best at each charge that the defect held. A relaxation stops, often at its first step in the second functional, once it is predicted to gain under 4 meV more in the first or 8 meV in the second, and that gain is counted. One that runs out of steps may have up to 50 meV left. The size correction (after Kumagai and Oba) uses a static permittivity of 10.5 to 10.7 by axis.", "Each charge's spin was chosen at a k-point that splits degenerate levels, and in PBEsol unless another came close there, so a higher one may be the true one. Only its likeliest places were calculated, so a lower one may have been missed. Only the nearest neighbours are listed, so longer bonds may be left out.", "The remaining notes are on the crystal's structure and ground state.", "Without spin–orbit coupling, a narrow gap in r²SCAN+rVV10 of a compound of Sb, Te, Hg or Tl can be too wide as well as too narrow.", "With spin–orbit coupling a gap in r²SCAN+rVV10 is usually too narrow, so it needn't be nearer the real one than the gap without."], "structure": {"cell": {"a": 4.543, "c": 55.94}, "sites": [["Cd", "3a", 0, 0, 0], ["Cd", "3a", 0, 0, 0.1969], ["Cd", "3a", 0, 0, 0.4015], ["Cd", "3a", 0, 0, 0.5985], ["Zn", "3a", 0, 0, 0.7997], ["Te", "3a", 0, 0, 0.1465], ["Te", "3a", 0, 0, 0.3512], ["Te", "3a", 0, 0, 0.5482], ["Te", "3a", 0, 0, 0.7526], ["Te", "3a", 0, 0, 0.9497]], "relaxed_in": "r²SCAN+rVV10", "starting_structure": "a calculated one from the Alexandria database"}, "values": {"host_band_gap_eV": 1.57, "stable_charges": [1, 0], "transition_levels": [{"charges": "+1/0", "above_valence_band_eV": 0.42, "below_conduction_band_eV": 1.15}]}, "ground_state": {"method": "r²SCAN+rVV10", "program": "our DFT code", "energy_above_hull_meV_per_atom": 14, "magnetic_order": "none"}, "notes_on_the_results": {"notes": ["VASP then ran HSE06 on six of the defect's structures and on the perfect cell, with the atoms held. Those are the states that were stable in r²SCAN or might become so, and the hybrid hasn't tested any other charge. The valence-band top is the perfect cell's highest level, moved by r²SCAN's step from its k-point to the true top, and the gap of 1.6 eV is HSE06's by our DFT code. These values leave out spin–orbit coupling, which narrows the ground state's gap by 0.26 eV.", "As the Fermi level rises through the gap, the defect's charge goes from +1 to 0. (+1/0) lies 0.42 eV above the valence-band top and 1.15 eV below the conduction-band bottom. No negative state was found to be stable in the gap (though the crossing (0/−2) lies only 0.18 eV inside the conduction band).", "Counting from the valence-band top, the study from r²SCAN+rVV10's energies, in the same gap, has (+1/0) at 0.46 eV.", "At a charge of 0, it has 1 Zn at 2.61 Å, 1 Te at 2.69 Å and 1 Cd at 2.80 Å, and one Te atom has moved 1.2 Å away from it. At a charge of +1, with one unpaired electron and 82% of the atoms' spin on three Te, it has 1 Zn at 2.54 Å and 2 Te at 2.88 to 2.93 Å, and one Zn atom has moved 0.9 Å away from it."]}, "run_times": {"this_property": ["Our DFT code, r²SCAN single point, 2 runs (10 atoms): 5 s (25 k-points) and 25 s (128 k-points) on 4 vCPUs.", "Our DFT code, r²SCAN single point with band energies (10 atoms, 25 k-points, bands at 35 k-points): 5 s on 16 vCPUs (AMD EPYC).", "Our DFT code, r²SCAN single point with band energies, 2 runs (10 atoms): 9 s (64 k-points, bands at 4 k-points) and 12 s (25 k-points, bands at 7 k-points) on 4 vCPUs (Intel Xeon 6975P-C).", "Our DFT code, HSE06 single point with band energies (10 atoms, 49 k-points, bands at 1 k-point): 85 s on 16 vCPUs (AMD EPYC).", "Our DFT code, r²SCAN DFPT Γ-point phonons, permittivity and Born charges with their ground state (10 atoms, 100 k-points, 200-point k-mesh for the density and further k-points of its own for the field's response): 9 s on one H100 GPU.", "pydefect, finite-size charge corrections, 29 runs: 2 to 6 s each on 4 vCPUs, summing to 81 s.", "Its runs, timed or not, include those on the perfect crystal, and the semilocal search for the defect's structures."]}}